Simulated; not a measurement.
{"formula": "NbNiGa", "space_group": "P6_3/mmc", "property": "magnetic ground state among collinear orders", "method": {"name": "r²SCAN", "program": "dft", "known_error": "On metals of V to Ni other than oxides and halides in our tests, it told rightly whether a magnet has a net moment or is an antiferromagnet in 82 of 96, made strong magnets' net moments 14% too large on average, and gave moments to 13 of 22 that have no magnetic order. Its competing phases and elements may have used any of our builds. Put on one zero, their energies agreed within 0.13 meV per atom in nine of ten, but about one magnetic run in fifty ended in another state."}, "structure": {"cell": {"a": 4.204, "c": 5.555}, "sites": [["Nb", "2a", 0, 0, 0], ["Ni", "2c", "1/3", "2/3", 0.25], ["Ga", "2d", "1/3", "2/3", 0.75]], "relaxed_in": "r²SCAN", "starting_structure": "a calculated one from the Alexandria database"}, "values": {"magnetic_order": "none", "kind_of_order_is_decided_in_this_method": true, "net_moment_μB_per_formula_unit": 0.0}, "ground_state": {"method": "r²SCAN", "program": "dft", "energy_above_hull_meV_per_atom": 75}, "notes_on_the_results": {"notes": ["The crystal lies 75 meV per atom above another structure of this formula, one from Alexandria in space group F-43m.", "No lower state came from starting with parallel or opposed spins."]}}